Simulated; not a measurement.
{"formula": "BaAgScSe3", "space_group": "Cmcm", "property": "Bader charges", "method": {"name": "r²SCAN+rVV10, with Bader's analysis of the density", "program": "our DFT code", "known_error": "In our tests on over 100 crystals, our DFT code's and VASP's mean charges of an element differed by 0.01 e in the median, and by about 0.3 e at most, in perchlorates, where our DFT code's match a calculation with all the electrons."}, "notes": ["Sites are numbered by element in the order of the structure's list, and are given only where an element's atoms differ by 0.05 e or more.", "A Bader charge is not an oxidation state: in a salt it's usually smaller, and in an alloy it also counts how the atoms share the space.", "Our own script averages the atoms' charges, and gives any maximum of the density on a bond between two like atoms of a non-metal or metalloid to those atoms.", "The remaining notes are on the crystal's structure and ground state.", "r²SCAN+rVV10 puts Cu's and Ag's filled d levels too high, so such a compound's gap is typically 0.6 to 1.1 eV too narrow, and can close."], "caution": "The crystal's structure or ground state is in some doubt; see the notes after the results.", "values": {"mean_charges_e": {"Ag": 0.14, "Ba": 1.45, "Sc": 1.82, "Se": -1.13}, "charges_of_unlike_sites_e": {"Se1": -1.09, "Se2": -1.16}, "mean_basin_volumes_Å3": {"Ag": 19.3, "Ba": 26.3, "Sc": 11.3, "Se": 31.2}}, "structure": {"cell": {"a": 4.149, "b": 13.963, "c": 10.398}, "sites": [["Ag", "4c", 0, 0.4651, 0.25], ["Ba", "4c", 0, 0.7517, 0.25], ["Sc", "4a", 0, 0, 0], ["Se", "4c", 0, 0.0759, 0.25], ["Se", "8f", 0, 0.3679, 0.0404]], "relaxed_in": "r²SCAN+rVV10", "starting_structure": "a calculated one from the Alexandria database"}, "ground_state": {"method": "r²SCAN+rVV10", "program": "our DFT code", "energy_above_hull_meV_per_atom": 27, "magnetic_order": "none"}, "notes_on_the_results": {"notes": ["The remaining notes are on the crystal's structure and ground state.", "The crystal lies 27 meV per atom above another structure of this formula, one from OQMD in space group Pnma."]}, "run_times": {"this_property": ["Our DFT code, r²SCAN+rVV10 single point with Bader charges (12 atoms, 144 k-points): 37 s on 4 vCPUs (AMD EPYC)."]}}